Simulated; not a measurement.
{"formula": "Cs2HgCl4", "space_group": "Pnma", "property": "the elastic constants, and the bulk, shear and Young's moduli", "method": {"name": "small strains, starting from the crystal as relaxed in r²SCAN+D4", "program": "our DFT code", "run_in": "r²SCAN+D4", "as_run": ["Our DFT code strained the relaxed crystal, in r²SCAN+D4."], "by_quantity": ["bulk modulus: r²SCAN+D4, Hill's mean"], "in_general": "The cell is strained slightly along each independent direction, its atoms are relaxed, and the elastic constants are read from the stresses, in the ground state's own method and magnetic order. The moduli are Hill's means for a dense polycrystal at 0 K. They say how a perfect crystal gives at first, and nothing of when it yields or breaks. Our DFT code, VASP or ABINIT gives the forces and stresses, and our own scripts fit the constants to them. Outside our DFT code they also relax the atoms, and they correct VASP's stress for its cutoff."}, "notes": ["Our DFT code strained the relaxed crystal, in r²SCAN+D4."], "caution": "Some of these results are doubtful; see the notes after them.", "values": {"bulk_modulus_in_GPa": 11, "shear_modulus_in_GPa": 4, "Young's_modulus_in_GPa": 10}, "structure": {"cell": {"a": 9.912, "b": 7.504, "c": 13.446}, "sites": [["Cs", "4c", 0.0177, 0.25, 0.1753], ["Cs", "4c", 0.3849, 0.25, 0.9207], ["Hg", "4c", 0.2884, 0.25, 0.5759], ["Cl", "4c", 0.0355, 0.25, 0.9101], ["Cl", "4c", 0.1793, 0.25, 0.4052], ["Cl", "8d", 0.1738, 0.5144, 0.6527]], "relaxed_in": "r²SCAN+D4", "starting_structure": "a calculated one from the Materials Project"}, "notes_on_the_results": {"notes": ["Elastic constants in GPa (atoms relaxed under strains of about 1%, x along a and y in the plane of a and b): C₁₁ = 34.3, C₁₂ = 8.2, C₁₃ = 6.9, C₂₂ = 19.5, C₂₃ = 7.2, C₃₃ = 12.3, C₄₄ = 1.8, C₅₅ = 4.7, C₆₆ = 1.9.", "A polycrystal, by Hill's mean: bulk modulus 11.3 GPa, shear modulus 3.8 GPa, Young's modulus 10.2 GPa, Poisson's ratio 0.35. The crystal is so anisotropic that the mean is only a rough guide, since Reuss's and Voigt's bounds put the shear modulus between 3.0 and 4.6 GPa.", "A scan of these strained cells with the program dftd4 found no sharp step in D4."]}, "run_times": {"this_calculation": ["Our DFT code, r²SCAN+D4 relaxation in a fixed cell for the elastic constants, 7 runs (28 atoms, 24 k-points): from 11 s (1 step) to 56 s (4 steps) on 16 vCPUs, summing to 3.6 min.", "dftd4, D4 dispersion coefficients under strain (28 atoms): 2 s on 4 vCPUs (AMD EPYC).", "Together these used 57 vCPU-minutes."]}}